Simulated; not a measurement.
{"formula": "KLaGa2I6", "space_group": "R3", "property": "relaxed structure and formation energy", "method": {"name": "r²SCAN+rVV10", "program": "our DFT code"}, "notes": ["The values with spin–orbit coupling rest on a further run, with no atom moved. All the others leave it out. In our tests on six compounds, our DFT code and VASP differed by 0.01 eV per atom on average in the coupling's effect on the formation energy.", "The hull is built from a list of measured and predicted phases of these elements, in the same method. Most of those were relaxed by a learned potential and then loosely by DFT, which in a few left the potential's cell as it was.", "A label such as Ga1 counts that element's sites, in the structure's order.", "Our list of phases has no other structure of this formula, so none was compared.", "The gap of a halide in r²SCAN+rVV10 is typically 25 to 35% too narrow, by our tests."], "structure": {"cell": {"a": 8.198, "c": 22.223}, "sites": [["K", "3a", 0, 0, 0], ["La", "3a", 0, 0, 0.4893], ["Ga", "3a", 0, 0, 0.3016], ["Ga", "3a", 0, 0, 0.8103], ["I", "9b", 0.0107, 0.3343, 0.563], ["I", "9b", 0.0127, 0.626, 0.0651]], "relaxed_in": "r²SCAN+rVV10", "before_relaxation": {"source": "a calculated one from the Alexandria database", "space_group": "R3", "cell": {"a": 8.381, "c": 22.75}, "sites": [["K", "3a", 0, 0, 0], ["La", "3a", 0, 0, 0.4896], ["Ga", "3a", 0, 0, 0.3018], ["Ga", "3a", 0, 0, 0.8083], ["I", "9b", 0.0162, 0.3334, 0.5606], ["I", "9b", 0.0236, 0.6305, 0.0655]]}}, "values": {"formation_energy_eV_per_atom": -1.111, "energy_above_hull_meV_per_atom": 117, "cohesive_energy_eV_per_atom": 3.1, "band_gap_eV": 2.12, "gap_is_direct": false, "least_direct_gap_eV": 2.16, "density_g_per_cm3": 4.15, "volume_Å3_per_atom": 43.12, "magnetic_order": "none", "formation_energy_with_spin_orbit_eV_per_atom": -1.096, "band_gap_with_spin_orbit_eV": 2.03, "least_direct_gap_with_spin_orbit_eV": 2.06, "dimensions_of_bonding": 3, "is_polar": true, "nearest_neighbours_Å": {"La–I": 3.16, "Ga–I": 3.17, "K–I": 3.44}, "neighbours": {"K": "6 I (3 at 3.44 and 3 at 3.54 Å) [KI₆ octahedron, angles 82 to 104°]", "La": "6 I (3 at 3.16 and 3 at 3.20 Å) [LaI₆ octahedron, angles 84 to 96°]", "Ga1": "6 I (3 at 3.24 and 3 at 3.28 Å) [GaI₆ octahedron, angles 82 to 98°]", "Ga2": "6 I (3 at 3.17 and 3 at 3.30 Å) [GaI₆ octahedron, angles 83 to 95°]", "I1": "1 La at 3.16 Å, 2 Ga at 3.24 and 3.30 Å and 1 K at 3.54 Å", "I2": "2 Ga at 3.17 and 3.28 Å, 1 La at 3.20 Å and 1 K at 3.44 Å"}, "lowest_mixture_of_other_formulas": [{"formula": "KGaI3", "space_group": "P2_1/c", "share_of_atoms": 0.5, "formation_energy_eV_per_atom": -1.038, "structure_is_from": "OQMD"}, {"formula": "LaI3", "space_group": "Cmcm", "share_of_atoms": 0.4, "formation_energy_eV_per_atom": -1.773, "structure_is_from": "the Materials Project"}, {"formula": "Ga", "share_of_atoms": 0.1}], "energy_above_that_mixture_meV_per_atom": 117}, "notes_on_the_results": {"notes": ["DFT reaches this structure both by itself and after a learned potential has taken the relaxation's first steps. No distortion of lower symmetry was looked for, except any that an order of spins or orbitals brings, so the crystal may be unstable against one.", "Through its 6 I, La shares a face with 1 Ga, edges with 3 Ga, and corners with 3 Ga. Through its 6 I, Ga1 shares a face with 1 La, and corners with 3 La and 6 Ga (Ga–I–Ga 129 to 144°). Through its 6 I, Ga2 shares edges with 3 La, and corners with 6 Ga (Ga–I–Ga 129 to 144°). That count leaves out K.", "The formation energy is relative to bcc K, double hcp La, α-Ga and solid I₂.", "No moments survive from a start with parallel spins.", "The band gap is indirect, from Γ to a point near k = (0.26, 0.41, 0.53). The least direct gap lies at Γ. Here k is in the reciprocal axes of the conventional cell."], "on_the_method": {"known_error": "On compounds with a large volume per atom in our tests, it missed measured formation enthalpies by 0.06 eV per atom and volumes by 1.7% on average. Its competing phases and elements may have used any of our builds. Put on one zero, their energies agreed within 0.13 meV per atom in nine of ten, but about one magnetic run in fifty ended in another state."}}, "run_times": {"relaxation_and_ground_state": ["The learned potential PET-MAD, first guess at the structure, which DFT may not use (10 atoms): 12 s on 4 vCPUs (Intel Xeon).", "Our DFT code, r²SCAN+rVV10 single point, 3 runs (10 atoms): from 10 s (16 k-points) to 27 s (25 k-points, spin-polarised) on 4 vCPUs (Intel Xeon), summing to 63 s.", "Our DFT code, r²SCAN+rVV10 relaxation, 2 runs (10 atoms): 8 s (25 k-points, 7 steps) and 14 s (98 k-points, 2 steps) on 16 vCPUs.", "Our DFT code, r²SCAN+rVV10 relaxation (10 atoms, 16 k-points, 5 steps): 26 s on 4 vCPUs (Intel Xeon).", "Our DFT code, r²SCAN+rVV10 single point with band energies (10 atoms, 25 k-points, bands at 44 k-points): 20 s on 16 vCPUs (Intel Xeon).", "Our DFT code, r²SCAN+rVV10 single point with band energies (10 atoms, 25 k-points, bands at 18 k-points): 32 s on 4 vCPUs (Intel Xeon).", "Our DFT code, r²SCAN+rVV10+SOC single point with band energies (10 atoms, 16 k-points, bands at 11 k-points): 18 s on 16 vCPUs (Intel Xeon).", "Together these used 25 vCPU-minutes."]}}